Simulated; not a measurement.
{"formula": "ThPd2Si2", "space_group": "I4/mmm", "property": "orbital make-up of the electronic states", "method": {"name": "r²SCAN, with Löwdin's projections of the states", "program": "our DFT code", "known_error": "In our tests on 61 crystals, our DFT code and VASP agreed within 0.05 eV on a centre and 1 point on a share nine times in ten, but another choice of orbitals often changes a share by 10 to 60% of itself, and typically moves a centre by 0.1 eV, or by 0.3 for an early metal's d and 0.7 for a metal's p."}, "notes": ["Our DFT code projects the states on free atoms' orbitals, made orthogonal by Löwdin's method, and our own script averages over energy, so counts and shares are approximate.", "A shell's centre is the mean energy of the middle 80% of its filled states, over all its element's atoms, and its marks are the means around their 10% and 90% points. Its count includes its share of the bonds, so a formally empty shell has one too.", "Energies are from the Fermi level, and states are counted down to −12 eV, or −17 for Th 6d and Si 3p. A shell may have gaps between its marks, so its centre is a mean and needn't be a level. Weight in a distant band can pull a mark far out, and the centre too.", "Densities of states are of both spins, and are converged to about 5%, except beside narrow peaks and in dips. Those at the Fermi level are averaged over about 0.1 eV, so beside a steep edge they take in its tail.", "The rest of the states lies in shells that aren't named, such as most elements' outer s, or in no orbital, as between the atoms. Most metals' empty p shells aren't projected on, so their neighbours' counts and shares take in part of that weight.", "The d shell of Th is wide enough to take in part of the neighbours' states, so its weight in the filled states and at the Fermi level can be too high.", "The f shell of Th is empty in the free atom, so its count is mixed in from other states, and its weight in the filled states and at the Fermi level depends much on the projection.", "These states are calculated without spin–orbit coupling, which would split Th 5f and Th 6d."], "caution": "The crystal's structure or ground state is in some doubt; see the notes after the results.", "values": {"filled_shells": {"Th 6d": {"electrons_per_atom": 2.8, "centre_eV": -2.84, "lower_mark_eV": -7.7, "upper_mark_eV": -0.5}, "Th 5f": {"electrons_per_atom": 0.5, "centre_eV": -2.18, "lower_mark_eV": -5.7, "upper_mark_eV": -0.2}, "Pd 4d": {"electrons_per_atom": 9.2, "centre_eV": -3.84, "lower_mark_eV": -5.5, "upper_mark_eV": -1.8}, "Si 3p": {"electrons_per_atom": 2.8, "centre_eV": -3.52, "lower_mark_eV": -6.4, "upper_mark_eV": -0.7}}, "states_at_the_fermi_level_per_eV_per_atom": 0.42, "mean_states_per_eV_per_atom_in_ranges_from_the_fermi_level": {"−1.5 to 0 eV": 0.63, "−0.3 to 0 eV": 0.46, "0 to 0.3 eV": 0.39, "0 to 1.5 eV": 0.35}, "shares_at_the_fermi_level_percent": {"Si 3p": 27, "Th 6d": 25, "Pd 4d": 24, "Th 5f": 12, "the rest": 12}, "states_at_the_fermi_level_per_eV_per_atom_of_its_element": {"Th 6d": 0.53, "Th 5f": 0.25, "Pd 4d": 0.25, "Si 3p": 0.29}}, "structure": {"cell": {"a": 4.224, "c": 10.006}, "sites": [["Th", "2a", 0, 0, 0], ["Pd", "4d", 0, 0.5, 0.25], ["Si", "4e", 0, 0, 0.3815]], "relaxed_in": "r²SCAN", "starting_structure": "a calculated one from the Materials Project"}, "ground_state": {"method": "r²SCAN", "program": "our DFT code", "energy_above_hull_meV_per_atom": 0, "magnetic_order": "none"}, "notes_on_the_results": {"notes": ["Within 1.5 eV of the Fermi level the density of states, per eV and atom and averaged over about 0.1 eV, is highest (0.94) at −0.95 eV. It stays above half of that from −1.88 to −0.23 eV, which reaches beyond those 1.5 eV. Within 1.5 eV of the Fermi level it is lowest (0.27) at +0.80 eV.", "The remaining notes are on the crystal's structure and ground state.", "Learned potentials relaxed some other structures of this formula and put them higher, and DFT didn't calculate them, so one may still be lower."]}, "run_times": {"this_property": ["Our DFT code, r²SCAN single point with density of states (5 atoms, 9×9×9 k-mesh, 17×17×17 k-mesh for the density of states): 26 s on 4 vCPUs (AMD EPYC)."]}}